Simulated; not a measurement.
{"formula": "BiOBr", "space_group": "P4/nmm", "property": "the optical frequencies, with the atoms that move in each", "method": {"name": "lattice dynamics at Γ, starting from the crystal as relaxed in r²SCAN+rVV10", "program": "our DFT code", "run_in": "r²SCAN+rVV10", "as_run": ["Our DFT code calculated the vibrations at Γ from displacements in r²SCAN+rVV10, for the relaxed crystal."], "in_general": "The harmonic frequencies at the zone centre of the primitive cell are calculated in the ground state's own method and magnetic order, for a metal or an insulator. They leave out the longitudinal shift, anharmonicity and the rest of the zone, so they can't show that a crystal is stable. Against 15 or more crystals' measurements, r²SCAN's and HSE06's highest frequency was typically 2 or 3% off, more if soft. Our DFT code gives the force constants, or VASP the forces on displaced atoms, from which our own scripts take them. The scripts impose the crystal's symmetry and the acoustic sum rule, and find the modes."}, "notes": ["Our DFT code calculated the vibrations at Γ from displacements in r²SCAN+rVV10, for the relaxed crystal."], "structure": {"origin_choice": 2, "cell": {"a": 3.919, "c": 8.161}, "sites": [["Bi", "2c", 0.25, 0.25, 0.1525], ["O", "2a", 0.75, 0.25, 0], ["Br", "2c", 0.25, 0.25, 0.6576]], "relaxed_in": "r²SCAN+rVV10", "starting_structure": "a measured one from the Crystallography Open Database"}, "values": {"lowest_optical_vibration_at_Γ_in_cm⁻¹": 62, "highest_vibration_at_Γ_without_the_longitudinal_shift_in_cm⁻¹": 472}, "notes_on_the_results": {"notes": ["Optical vibrations at Γ in cm⁻¹, each with the element that has the largest share of its kinetic energy: 62 (×2, 70% Br), 67 (×2, 100% Bi), 91 (×2, 100% Br), 105 (73% Br), 115 (82% Br), 166 (82% Bi), 271 (×2, 94% O), 388 (100% O), 434 (×2, 100% O), 472 (95% O). In a polar crystal these are the transverse frequencies.", "Each element's frequency in cm⁻¹, if one of its atoms moved in every primitive cell, all in step, with the other atoms held, as a root mean square over sites and directions: Bi 94, O 382 and Br 94. That leaves out the forces between an atom and its own copies, the nearest 3.9 Å away, so an atom that moved alone could be far faster. The root mean square of all the frequencies at Γ, with the three acoustic ones as zero, is 234 cm⁻¹."]}, "run_times": {"this_calculation": ["Our DFT code, r²SCAN+rVV10 finite-difference Γ-point phonons with their ground state (6 atoms, 128 k-points): 26 s on 16 vCPUs (AMD EPYC)."]}}